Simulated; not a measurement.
{"material": "amorphous Nb₅₉Ta₄₁ oxide", "family": "optical oxide films and glasses", "design": {"base": "Ta", "second": "Nb", "second_percent": 59, "third": null, "third_percent": 0, "fourth": null, "fourth_percent": 0}, "nominal_atomic_percent": {"Nb": 16.86, "O": 71.43, "Ta": 11.71}, "method": "The learned potential PET-MAD-S 1.6 cooled 6 melts of about 98 atoms (starting temperature 3600 to 4300 K) at 79 to 94 K/ps, with its pressure corrected to DFT's, to 45% of their starting temperature, and then to 300 K in a few ps. r²SCAN+rVV10 then relaxed each glass's atoms and volume at 0 K. Springs kept the hot anions from pairing. So fast a quench leaves more disorder than a real glass has, and the composition may really crystallise or unmix. VASP then calculated the cells in r²SCAN+rVV10 at one k-point, without spin. A cell counts as relaxed if no force is over 0.15 eV/Å. A learned potential proposes how the ions follow a strain or a field, and directions in which it slides are pinned. That can leave one cell's modulus a fifth too high. The moduli are Voigt's averages, an upper bound. Neighbours are counted within 1.32 times the cation's usual distance to its three nearest anions, and their means are over the cations. The mean bond length averages each kind of bond's median. The formation energy is from the elements' crystals and molecules, whose runs had their own cutoff and k-meshes, with no correction. The electrons' responses are plain r²SCAN's. The spectrum is of independent electrons on a finer mesh, with the empty bands raised by HSE06's shift. Tauc's line is fitted where α is 30,000 to 200,000 per cm, and no gap is given where it ends well below the cells' lowest transitions. The index is at 633 nm, from ε∞ in a finite field, with that spectrum's dispersion.", "check_against_measurements": {"summary": "Against measurements on dense films and bulk glasses of oxides and oxynitrides, this method's mean error, and its root-mean-square error in a change, were: density 1% low and 5% (45 cases); Young's modulus 18% low and 21% (29 cases); index 1% high and 3% (34 cases); dielectric constant κ 3% low and 37% (76 cases); Tauc gap 13% low and 23% (31 cases, and 1 with no value). Over amorphous materials of all sorts, they were 1% high and 2% for 50 bond lengths, and 1% high and 13% for 53 coordination numbers. No formation energy or thermal conductivity was compared.", "properties": {"density": {"bar": "met", "least_change_taken_as_resolved": "12%"}, "Young's modulus": {"bar": "missed, with an error in a change of 21% (23% among films), against a bar of 11% and 64% for predicting no change", "least_change_taken_as_resolved": "26%"}, "refractive index": {"bar": "missed, with an error in a change of 4.1% among films, against a bar of 3.5% and 19% for predicting no change", "least_change_taken_as_resolved": "7%"}, "dielectric constant κ": {"bar": "missed, with an error in a change of 37% (45% among films), against a bar of 15% and 90% for predicting no change", "least_change_taken_as_resolved": "57%"}, "Tauc gap": {"bar": "missed, with an error in a change of 23%, against a bar of 9% and 39% for predicting no change", "least_change_taken_as_resolved": "26%"}, "mean bond length": {"bar": "missed, with an error in a change of 2.7% among films, against a bar of 2% and 22% for predicting no change", "least_change_taken_as_resolved": "4%"}, "mean coordination number": {"bar": "missed, with an error in a change of 13% (15% among films), against a bar of 10% and 69% for predicting no change", "least_change_taken_as_resolved": "17%"}}}, "density_g_per_cm3": {"mean": 5.661, "standard_error": 0.148, "cells": 6}, "youngs_modulus_gpa": {"mean": 79.13, "standard_error": 6.03, "cells": 6}, "refractive_index": {"mean": 2.157, "standard_error": 0.013, "cells": 4}, "static_dielectric_constant": {"mean": 21.917, "standard_error": 0.544, "cells": 4}, "tauc_gap_ev": {"mean": 4.294, "standard_error": 0.026, "cells": 4}, "mean_coordination": {"mean": 5.56, "standard_error": 0.086, "cells": 6}, "mean_bond_length_angstrom": {"mean": 1.951, "standard_error": 0.005, "cells": 6}, "formation_energy_ev_per_atom": {"mean": -2.918, "standard_error": 0.007, "cells": 6}, "reuss_lower_bound_on_youngs_modulus_gpa": 72.311, "neighbours": {"Nb": {"O": {"number": 5.475, "median_distance_angstrom": 1.947}}, "O": {"Nb": {"number": 1.29, "median_distance_angstrom": 1.947}, "Ta": {"number": 0.933, "median_distance_angstrom": 1.956}}, "Ta": {"O": {"number": 5.681, "median_distance_angstrom": 1.956}}}, "spectrum": {"note": "Near and below the gap it includes the defect states that so fast a quench leaves.", "photon_energy_ev": [3.3, 3.8, 4.3, 4.8, 5.3, 5.8, 6.3, 6.8, 7.3], "epsilon_2": [0.0, 0.0, 0.026, 0.868, 3.017, 5.055, 5.954, 5.929, 5.585]}, "notes_on_the_results": {"remarks": ["HSE06's highest filled and lowest empty levels at Γ, which may be a defect's, lie 4.18, 4.39, 4.37, 4.32 eV apart in the cells. It puts the six levels on each side of the gap 1.06 eV further apart, on average, than r²SCAN does.", "Tauc's line is fitted to the cells' mean r²SCAN spectrum of independent electrons, raised by that much, where α is 30,000 to 200,000 cm⁻¹. α first reaches 10,000 cm⁻¹ at 4.45 eV and 100,000 cm⁻¹ at 4.90 eV.", "The cells' own indices are 2.148, 2.138, 2.144, 2.196, and those cells' mean density is 5.695 g/cm³."]}, "run_times": ["melt and quench on the learned potential PET-MAD-S 1.6 (with VASP's single points, to correct its pressure), 6 runs (98 atoms): 3,402 to 9,031 s each on 4 vCPUs (AMD EPYC, Intel Xeon).", "r²SCAN+rVV10 relaxation in VASP, 6 runs (98 atoms): 606 to 1,140 s each on 16 vCPUs (AMD EPYC, Intel Xeon).", "r²SCAN response to a field in VASP, 4 runs (98 atoms): 2,530 to 7,591 s each on 16 vCPUs (AMD EPYC).", "r²SCAN+rVV10 force constants in VASP, 4 runs (98 atoms): 574 to 782 s each on 16 vCPUs (AMD EPYC, Intel Xeon).", "r²SCAN+rVV10 elastic constants in VASP, 6 runs (98 atoms): 989 to 1,496 s each on 16 vCPUs (AMD EPYC).", "HSE06 levels in VASP, 4 runs (98 atoms): 254 to 337 s each on 16 vCPUs (AMD EPYC).", "r²SCAN optical spectrum in VASP, 4 runs (98 atoms): 640 to 1,044 s each on 16 vCPUs (AMD EPYC).", "r²SCAN response to a field in VASP (again, by damped steps, as the Born charges had missed their sum rule) (98 atoms): 3,090 s on 16 vCPUs (Intel Xeon)."]}